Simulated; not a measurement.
{"formula": "Rb3Mn2GeBr9", "space_group": "P-3m1", "property": "refractive index and optical absorption", "method": {"name": "r²SCAN+U+rVV10 by independent particles, moved to HSE06's gap, without excitons, local fields, phonons or spin–orbit coupling", "program": "dft", "known_error": "We have no test on magnets, and in our tests on 54 other crystals with direct gaps over 1.2 eV, it missed the refractive index measured below the gap by 3% on average."}, "notes": ["In a magnet one shift for all transitions is crude, and those within an ion's own shell, which colour many such crystals, are missing.", "The onsets share the error of HSE06's gap. We have no test on such magnets, and in our tests on 44 magnetic insulators of 3d metals HSE06 missed the measured gap by 0.7 eV on average.", "The remaining notes are on the crystal's structure and ground state.", "In our tests on five chlorides and bromides, the gap in r²SCAN with a U was up to 1.5 eV too narrow.", "r²SCAN+U+rVV10 can choose the wrong magnetic order, or give one to a crystal that really has none."], "caution": "The crystal's structure or ground state is in some doubt; see the notes after the results.", "structure": {"cell": {"a": 7.603, "c": 9.314}, "sites": [["Rb", "1a", 0, 0, 0], ["Rb", "2d", "1/3", "2/3", 0.3333], ["Mn", "2d", "1/3", "2/3", 0.8373], ["Ge", "1b", 0, 0, 0.5], ["Br", "3e", 0.5, 0, 0], ["Br", "6i", 0.1695, 0.8305, 0.6706]], "relaxed_in": "r²SCAN+U+rVV10 (U = 1.7 eV on Mn)", "starting_structure": "a calculated one from the Alexandria database"}, "values": {"refractive_index_at_long_wavelengths": 1.99, "electronic_permittivity": 3.96, "refractive_index_at_589_nm": 2.08, "refractive_index_at_589_nm_by_polarisation": {"across c": 2.09, "along c": 2.08}, "birefringence_at_long_wavelengths": 0.004, "birefringence_at_589_nm": 0.01, "abbe_number": 14, "onset_of_direct_absorption_at_1_per_μm_eV": 3.55, "onset_above_band_gap_eV": 0.52, "onset_of_direct_absorption_at_10_per_μm_eV": 3.64, "direct_absorption_at_589_nm_per_μm": 0, "efficiency_of_an_ideal_solar_cell_0.5_μm_thick_by_direct_absorption_percent": 0.9}, "ground_state": {"method": "r²SCAN+U+rVV10", "program": "dft", "energy_above_hull_meV_per_atom": 31, "magnetic_order": "antiferromagnetic"}, "notes_on_the_results": {"notes": ["Every transition is moved up by 0.59 eV, which makes the least direct gap 3.55 eV, as in HSE06. The band gap in HSE06 is 3.04 eV, and without phonons nothing is absorbed between the two.", "The transition across r²SCAN+U+rVV10's least direct gap, at H, is allowed: its Kane energy 2|p|²/m is 1.12 eV, as a mean over polarisations (1.7 across c and 0.00 along c).", "The polarisations' onsets lie close together: their spread, from where one reaches 1 per μm to where all do, is 0.07 eV.", "Up to 11 eV, the mean ε₂, smoothed by 0.1 eV, has 5 peaks, of which the lowest in energy and the most prominent are 2.7 at 3.8 eV, 4.6 at 4.5 eV, 3.6 at 6.5 eV and 5.2 at 8.7 eV.", "Sunlight (AM1.5G) offers 1.7 mA/cm² above the band gap of 3.04 eV, of which a film 500 nm thick on a mirror, with no reflection at its front, absorbs 0.3 by direct transitions. With only the radiative loss of a perfect absorber with that gap, a film's efficiency would be 0.9%. With so indirect a gap a real film also absorbs with a phonon's help, as silicon does, and could be far more efficient.", "The remaining notes are on the crystal's structure and ground state.", "In rougher runs, whose k-points may differ, another magnetic order lies only 1.9 meV per Mn above the one that is given, and has a gap in r²SCAN+U+rVV10 that is about 0.4 eV narrower."]}, "run_times": {"this_property": ["HSE06 single point with band energies (15 atoms, 18 k-points, bands at 3 k-points, spin-polarised): 1.7 min on 16 vCPUs (Intel Xeon).", "PBEsol+U single point (15 atoms, 9 k-points, spin-polarised): 13 s on 4 vCPUs (Intel Xeon).", "HSE06 single point (15 atoms, 18 k-points, spin-polarised): 35 s on 16 vCPUs (Intel Xeon).", "r²SCAN+U+rVV10 single point with independent-particle optics (15 atoms, 100 k-points, 159 bands, k·p interpolation between the k-points, spin-polarised): 1.9 min on 16 vCPUs (Intel Xeon).", "r²SCAN+U+rVV10 single point with independent-particle optics (15 atoms, 100 k-points, 1 k-point for the optics, 44 empty bands, spin-polarised): 74 s on 16 vCPUs (Intel Xeon).", "Together these used 87 vCPU-minutes."]}}